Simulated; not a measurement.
{"formula": "Ba8Rh2N", "space_group": "C2/m", "property": "plasma frequency and Fermi velocity", "method": {"name": "r²SCAN+rVV10", "program": "The DFT code and BoltzTraP2 26.3.1", "known_error": "In our tests on 28 metals, its plasma frequencies missed the measured ones by 13% in the median and were mostly too high, most of all in the magnets Fe and FeSn, at 1.7 and 2.6 times the measured."}, "notes": ["BoltzTraP2 interpolated the bands from 962 irreducible k-points. The sums over the Fermi surface are at 300 K, without spin–orbit coupling. The plasma frequency is Drude's, unscreened. All electrons are taken to have one mean free path λ, which isn't calculated. Correlations that make electrons heavier are left out.", "These are the figures of the magnetic order that is given, and can change much with that order."], "caution": "The crystal's structure or ground state is in some doubt; see the notes after the results.", "values": {"plasma_frequency_eV": 1.33, "rms_fermi_velocity_1e5_m_per_s": 2.17, "resistivity_times_mean_free_path_1e-16_ohm_m2": 64.4, "lowest_plasma_frequency_eV": 1.18, "highest_plasma_frequency_eV": 1.43, "resistivity_times_mean_free_path_along_best_axis_1e-16_ohm_m2": 56.4, "resistivity_times_mean_free_path_along_worst_axis_1e-16_ohm_m2": 76.9, "spin_polarisation_of_current_percent": -10}, "structure": {"cell": {"a": 12.566, "b": 9.913, "c": 7.465, "beta": 101.93}, "sites": [["Ba", "4i", 0.1568, 0, 0.2875], ["Ba", "4i", 0.4291, 0, 0.7312], ["Ba", "8j", 0.1235, 0.1832, 0.8371], ["Rh", "4i", 0.3248, 0, 0.0443], ["N", "2a", 0, 0, 0]], "relaxed_in": "r²SCAN+rVV10", "starting_structure": "a calculated one from the Alexandria database"}, "ground_state": {"method": "r²SCAN+rVV10", "program": "dft", "energy_above_hull_meV_per_atom": 57, "magnetic_order": "ferromagnetic", "kind_of_order_is_decided_in_this_method": false}, "notes_on_the_results": {"notes": ["The plasma frequency is 1.43 eV along b, 1.37 at 3° from the normal to the bc plane and 1.18 at 3° from c, with a root mean square of 1.33.", "The resistivity times λ is 56.4 × 10⁻¹⁶ Ω m² along b, 63.1 at 3° from a and 76.9 at 3° from the normal to the ab plane, with a harmonic mean of 64.4.", "The mean plasma frequency is 0.89 eV for the majority spin and 0.99 eV for the minority spin, which add in squares. In these sums the two spins have 0.30 and 0.30 states per eV and atom, with root-mean-square velocities of 2.06 and 2.28 × 10⁵ m/s. With one relaxation time, the current's spin polarisation is 10%, in favour of the minority spin.", "The remaining notes are on the crystal's structure and ground state.", "The magnetic order is undecided, since no order with opposed spins was tried. DFT often gives a metal weak moments that the real one lacks, so this one's may not be real."]}, "run_times": {"this_property": ["r²SCAN+rVV10 single point with band energies, 8 runs (11 atoms, 216 k-points, spin-polarised): from 77 s (bands at 129 k-points) to 2.6 min (bands at 320 k-points) on 16 vCPUs (AMD EPYC), summing to 16 min.", "BoltzTraP2, band interpolation and Boltzmann transport, 4 runs (11 atoms, 13 bands): from 3 s (55 irreducible k-points) to 6 s (962 irreducible k-points) on 4 vCPUs (AMD EPYC), summing to 16 s.", "Together these used 4.2 vCPU-hours."]}}